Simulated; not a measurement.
{"material": "amorphous SiO₂/largely crystalline HfO₂ with an oxide layer of 75% Nd and 25% Mo", "family": "dipole layers between amorphous silica and largely crystalline hafnia", "design": {"dopant": "Nd", "codopant": "Mo", "share": 25}, "added_cations_1e14_per_cm2": {"Mo": 1.81, "Nd": 5.44}, "method": "Learned potentials made this structure. NEP89 quenched the two films, and PET-MAD relaxed them, and then, with every mass set to 25 u, melted the middle of the stack at 5000 K, held it at 3200 K for 4.5 ps, cooled it to 1400 K in 9 ps and then to 100 K, and relaxed it. r²SCAN in our DFT code at 500 eV (PAW, Γ point, dipole correction) then relaxed it for up to 12 steps, towards 0.12 eV/Å. Atoms tagged 0 stayed where the potentials put them, and those tagged 2 moved as one body. The undoped stacks' and crystalline oxides' values were calculated beforehand in our DFT code, with the same PAW files. A threshold shift is the vacuum step of a blank, which is the same stack with a layer of HfO₂, less this stack's. The learned potential is poor for open 4f shells, so it melted La in place of Nd, and only the DFT relaxation tells the two apart. There Nd is trivalent, with its 4f electrons held in the core, so their levels are left out of the gap.", "check_against_measurements": "This method missed its check: for six elements, differences between mean shifts were 0.32 V off, where 0.25 was allowed and predicting no change gives 0.44. That supports a large change's direction, and not its size. The other quantities are unchecked. No measured shift was compared for Mo. No measured shift was compared for Nd.", "limits": "There is no silicon channel, gate metal or fixed charge, and the layer was put at the interface by hand. The potentials have no explicit long-range electrostatics. PET-MAD's energies favour large dipoles more than r²SCAN's do, so it probably exaggerates differences between layers. The slab's free faces can set its gap. The melt's height is fixed by an assumed volume for each oxide, which the added thickness mostly repeats.", "note": "This is one small glass. Its step scatters from glass to glass by 0.6 to 1.2 V, depending on the layer, so only the mean of many is a prediction. A state's shares are as our DFT code divides it among the atoms, and another division would give other shares.", "caution": "Some of these results are doubtful; see the notes after them.", "zero_of_the_shifts": "The blank only adds HfO₂ to HfO₂, which should shift nothing, yet its vacuum step lies 0.26 ± 0.05 V from that of the stack with no layer, for an unknown cause. So the zero of these shifts is unsure by about that much, and those from the blank were mostly more negative than the measured ones.", "threshold_shift_of_all_cells_V": {"mean": -0.444, "standard_error": 0.076, "cells": 126, "mean_from_the_stack_with_no_layer": -0.181}, "r2SCAN": {"vacuum_step_hafnia_less_silica_eV": -0.521, "slab_gap_eV": 2.323, "highest_filled_state_shares": {"O": 0.95, "Si": 0.0, "Hf": 0.04, "Mo": 0.0, "Nd": 0.0}, "lowest_empty_state_shares": {"O": 0.38, "Si": 0.0, "Hf": 0.01, "Mo": 0.59, "Nd": 0.02}, "threshold_shift_V": -0.253, "largest_force_left_eV_per_angstrom": 0.089, "dopants": {"Mo": {"effective_coordination_number": 4.22, "oxygen_bond_angstrom": 1.799, "share_of_its_oxygens_on_Si": 0.0, "share_of_its_oxygens_on_Hf": 0.38}, "Nd": {"effective_coordination_number": 5.35, "oxygen_bond_angstrom": 2.356, "share_of_its_oxygens_on_Si": 0.15, "share_of_its_oxygens_on_Hf": 0.65}}, "Si_O_Si_bridges": 46, "oxygens_on_one_Si": 4, "O_O_bonds": 0}, "structure_from_the_learned_potentials": {"cell_angstrom": [10.5, 10.5, 30.0], "elements": "O O O O O O Si O O O O Si O Si O O O O O O Si Si O O O Si O O Si Si O O Si O O O Si Si O O O Si O Si O Si O O O O O Si Si Si O O Si Si O Si O Si O Si O O O Si O O O Si O O O Hf O O O Hf Hf Hf O O O Hf Hf O O O O O O O O O O O Hf O O Hf O Hf O Hf O O Hf Hf O O Hf O O Hf Hf Hf O O O O O Hf Hf Hf O O O O O O Hf O O O Hf Hf O O Hf Hf O O O O O Mo Nd Nd O O O O O Nd Nd O Nd O Nd O Mo O O O O", "tags": "10001101011011010100010001101011110100110100101110011000110110110010001012112222121121221212222111111221211221212112211222212111121221121112221211111111111111111111111", "positions_angstrom": [[0.803, 6.173, 13.087], [0.661, 9.747, 8.259], [6.392, 0.08, 5.994], [7.056, 6.276, 7.884], [7.76, 0.348, 16.924], [6.646, 4.366, 9.789], [3.548, 4.322, 8.506], [1.479, 0.499, 13.38], [1.014, 5.761, 5.636], [3.095, 9.058, 12.504], [4.283, 7.015, 16.534], [2.032, 4.522, 5.935], [4.16, 6.843, 11.742], [6.573, 9.248, 10.022], [0.21, 8.219, 6.141], [8.637, 2.017, 9.528], [8.786, 9.761, 6.984], [3.744, 5.317, 9.74], [6.623, 9.384, 8.409], [3.448, 2.837, 9.154], [7.683, 5.137, 8.815], [4.513, 8.4, 12.067], [4.848, 4.446, 7.537], [6.923, 8.059, 6.059], [3.56, 4.6, 5.284], [0.712, 7.027, 9.42], [5.23, 4.484, 11.909], [0.083, 6.417, 8.048], [1.824, 9.654, 9.378], [8.781, 2.547, 8.009], [7.27, 7.843, 10.42], [2.621, 4.64, 12.033], [1.627, 9.748, 12.423], [0.472, 8.92, 15.991], [0.452, 0.403, 5.881], [10.493, 3.897, 12.087], [10.4, 6.648, 6.438], [6.131, 1.59, 6.562], [0.954, 5.806, 10.452], [8.908, 7.079, 12.23], [1.228, 3.154, 5.486], [1.068, 5.087, 11.907], [7.602, 1.926, 7.121], [0.953, 1.858, 6.447], [2.035, 8.002, 9.357], [5.069, 4.354, 5.93], [8.684, 5.763, 9.929], [5.617, 8.364, 13.228], [6.542, 2.209, 11.177], [2.431, 1.623, 7.057], [10.278, 2.245, 7.502], [9.201, 3.197, 12.82], [7.934, 1.416, 10.859], [3.51, 1.493, 8.249], [5.62, 2.829, 5.61], [5.017, 1.381, 7.715], [8.718, 7.205, 10.622], [6.58, 3.818, 11.323], [8.871, 6.285, 5.951], [3.932, 5.313, 11.348], [1.313, 10.056, 10.856], [7.275, 6.494, 6.293], [5.107, 9.168, 10.719], [10.172, 7.308, 13.296], [2.263, 4.556, 7.547], [8.531, 4.134, 7.877], [7.539, 10.377, 10.676], [10.399, 9.663, 6.814], [6.222, 5.468, 5.538], [3.064, 0.186, 9.058], [0.4, 8.734, 13.004], [7.186, 9.444, 6.874], [7.142, 8.384, 15.814], [4.027, 10.274, 24.704], [0.261, 1.221, 16.962], [9.33, 8.263, 20.618], [9.264, 2.627, 22.703], [7.524, 7.834, 24.659], [7.53, 10.276, 24.707], [5.775, 3.875, 24.287], [5.781, 2.846, 20.58], [7.526, 1.216, 23.182], [2.019, 9.432, 18.583], [7.56, 1.458, 21.049], [4.025, 2.581, 24.654], [0.5, 0.368, 19.038], [4.03, 6.461, 23.181], [9.277, 0.097, 22.893], [4.002, 6.754, 21.108], [4.024, 5.024, 24.712], [9.299, 6.846, 19.213], [2.27, 2.621, 22.702], [0.53, 5.021, 24.716], [9.272, 7.875, 22.701], [5.779, 0.098, 22.89], [6.118, 1.652, 15.064], [7.455, 3.38, 16.946], [5.717, 4.378, 19.138], [2.254, 2.847, 20.586], [9.267, 9.516, 18.835], [0.507, 4.033, 20.811], [5.779, 9.126, 24.279], [5.772, 2.624, 22.699], [2.264, 8.258, 20.545], [7.525, 5.026, 24.716], [9.288, 2.913, 20.613], [0.473, 5.893, 17.288], [0.52, 2.579, 24.657], [9.274, 3.876, 24.291], [5.773, 8.216, 20.626], [5.778, 5.345, 22.897], [4.035, 1.531, 20.947], [7.527, 6.464, 23.187], [7.318, 6.333, 17.397], [6.025, 1.562, 19.001], [2.28, 9.123, 24.279], [0.53, 6.458, 23.184], [7.605, 0.287, 19.316], [2.302, 4.341, 19.076], [2.286, 7.87, 22.695], [7.519, 2.582, 24.659], [4.034, 7.832, 24.652], [9.278, 5.348, 22.904], [5.853, 7.789, 17.304], [4.026, 1.212, 23.179], [0.575, 5.54, 19.363], [0.581, 6.807, 21.03], [7.552, 3.988, 20.792], [0.484, 1.478, 20.966], [0.535, 7.829, 24.651], [4.031, 9.264, 20.502], [2.278, 5.343, 22.894], [9.278, 9.127, 24.284], [6.114, 9.307, 18.734], [7.43, 6.739, 20.987], [0.528, 10.27, 24.71], [7.481, 5.494, 19.34], [3.991, 5.416, 19.571], [4.008, 4.009, 20.962], [2.275, 0.095, 22.89], [0.526, 1.211, 23.184], [2.276, 3.874, 24.287], [9.294, 4.344, 18.956], [5.779, 7.873, 22.695], [7.846, 4.126, 12.356], [0.547, 9.37, 20.669], [4.58, 3.262, 16.829], [6.024, 3.304, 15.918], [2.151, 7.64, 16.83], [10.302, 0.282, 14.846], [8.943, 1.728, 12.102], [2.107, 1.629, 18.986], [6.044, 4.702, 14.833], [7.842, 10.226, 14.213], [5.132, 9.823, 16.272], [6.972, 6.775, 13.995], [4.036, 0.379, 18.707], [9.212, 1.646, 19.015], [9.831, 3.258, 16.896], [7.552, 9.325, 20.805], [9.283, 7.687, 16.974], [2.361, 6.845, 19.089], [6.742, 10.392, 15.586], [10.009, 7.964, 10.042], [5.546, 6.858, 19.138], [9.429, 2.971, 14.397], [9.311, 7.072, 14.622]]}, "structure_after_r2SCAN": {"cell_angstrom": [10.5, 10.5, 30.0], "elements": "O O O O O O Si O O O O Si O Si O O O O O O Si Si O O O Si O O Si Si O O Si O O O Si Si O O O Si O Si O Si O O O O O Si Si Si O O Si Si O Si O Si O Si O O O Si O O O Si O O O Hf O O O Hf Hf Hf O O O Hf Hf O O O O O O O O O O O Hf O O Hf O Hf O Hf O O Hf Hf O O Hf O O Hf Hf Hf O O O O O Hf Hf Hf O O O O O O Hf O O O Hf Hf O O Hf Hf O O O O O Mo Nd Nd O O O O O Nd Nd O Nd O Nd O Mo O O O O", "tags": "10001101011011010100010001101011110100110100101110011000110110110010001012112222121121221212222111111221211221212112211222212111121221121112221211111111111111111111111", "positions_angstrom": [[0.694, 6.253, 13.116], [0.661, 9.747, 8.259], [6.392, 0.08, 5.994], [7.056, 6.276, 7.884], [7.798, 1.319, 16.625], [6.608, 4.354, 9.732], [3.548, 4.322, 8.506], [1.631, 0.602, 13.249], [1.014, 5.761, 5.636], [3.077, 9.003, 12.435], [4.359, 7.843, 16.298], [2.032, 4.522, 5.935], [4.292, 6.848, 11.714], [6.584, 9.261, 10.023], [0.21, 8.219, 6.141], [8.647, 1.995, 9.51], [8.786, 9.761, 6.984], [3.689, 5.333, 9.734], [6.623, 9.384, 8.409], [3.448, 2.837, 9.154], [7.683, 5.137, 8.815], [4.543, 8.428, 12.03], [4.848, 4.446, 7.537], [6.923, 8.059, 6.059], [3.56, 4.6, 5.284], [0.686, 7.076, 9.411], [5.121, 4.366, 11.826], [0.083, 6.417, 8.048], [1.826, 9.665, 9.368], [8.781, 2.547, 8.009], [7.242, 7.837, 10.387], [2.59, 4.777, 12.097], [1.652, 9.784, 12.376], [0.425, 9.654, 15.747], [0.452, 0.403, 5.881], [10.468, 4.012, 11.99], [10.4, 6.648, 6.438], [6.131, 1.59, 6.562], [0.96, 5.892, 10.461], [8.848, 7.151, 12.253], [1.228, 3.154, 5.486], [1.044, 5.21, 11.921], [7.602, 1.926, 7.121], [0.953, 1.858, 6.447], [2.029, 8.021, 9.334], [5.069, 4.354, 5.93], [8.664, 5.757, 9.949], [5.642, 8.519, 13.182], [6.546, 2.189, 11.144], [2.431, 1.623, 7.057], [10.278, 2.245, 7.502], [9.141, 3.381, 12.691], [7.953, 1.422, 10.854], [3.51, 1.493, 8.249], [5.62, 2.829, 5.61], [5.017, 1.381, 7.715], [8.681, 7.208, 10.64], [6.507, 3.801, 11.257], [8.871, 6.285, 5.951], [3.915, 5.343, 11.343], [1.296, 10.084, 10.819], [7.275, 6.494, 6.293], [5.103, 9.209, 10.678], [10.115, 7.451, 13.286], [2.263, 4.556, 7.547], [8.531, 4.134, 7.877], [7.577, 10.372, 10.691], [10.399, 9.663, 6.814], [6.222, 5.468, 5.538], [3.064, 0.186, 9.058], [0.398, 8.825, 12.935], [7.186, 9.444, 6.874], [7.212, 9.229, 15.599], [4.072, 11.255, 24.397], [0.291, 1.893, 16.681], [9.368, 9.166, 20.309], [9.309, 3.609, 22.396], [7.569, 8.815, 24.352], [7.575, 11.258, 24.4], [5.82, 4.856, 23.98], [5.817, 3.788, 20.265], [7.571, 2.198, 22.875], [2.124, 10.345, 18.25], [7.628, 2.425, 20.751], [4.07, 3.562, 24.347], [0.577, 1.233, 18.7], [4.075, 7.442, 22.874], [9.322, 1.078, 22.586], [4.071, 7.722, 20.801], [4.069, 6.006, 24.405], [9.267, 7.699, 18.925], [2.315, 3.602, 22.395], [0.575, 6.002, 24.41], [9.317, 8.856, 22.394], [5.824, 1.079, 22.583], [6.087, 2.325, 14.601], [7.232, 4.106, 16.526], [5.733, 5.274, 18.783], [2.29, 3.787, 20.268], [9.274, 10.378, 18.532], [0.533, 4.979, 20.489], [5.824, 10.108, 23.972], [5.818, 3.606, 22.392], [2.335, 9.201, 20.25], [7.57, 6.007, 24.409], [9.348, 3.841, 20.298], [0.6, 7.028, 17.06], [0.565, 3.56, 24.35], [9.319, 4.857, 23.984], [5.826, 9.164, 20.347], [5.823, 6.327, 22.59], [4.08, 2.496, 20.613], [7.572, 7.446, 22.88], [7.268, 7.154, 16.963], [6.091, 2.466, 18.74], [2.326, 10.104, 23.972], [0.576, 7.44, 22.877], [7.64, 1.182, 19.066], [2.355, 5.274, 18.773], [2.331, 8.851, 22.388], [7.564, 3.564, 24.352], [4.079, 8.813, 24.345], [9.323, 6.33, 22.597], [5.85, 8.726, 17.066], [4.072, 2.193, 22.872], [0.624, 6.465, 19.034], [0.615, 7.75, 20.696], [7.605, 4.949, 20.442], [0.513, 2.434, 20.665], [0.58, 8.81, 24.344], [4.081, 10.224, 20.198], [2.323, 6.324, 22.587], [9.323, 10.109, 23.977], [6.153, 10.243, 18.504], [7.478, 7.684, 20.695], [0.573, 11.251, 24.403], [7.506, 6.411, 19.028], [4.042, 6.355, 19.272], [4.052, 4.97, 20.664], [2.32, 1.076, 22.584], [0.571, 2.192, 22.877], [2.321, 4.856, 23.98], [9.351, 5.206, 18.538], [5.824, 8.855, 22.388], [7.766, 4.203, 12.25], [0.597, 10.289, 20.331], [4.403, 3.426, 16.642], [5.746, 3.817, 15.634], [2.218, 8.592, 16.614], [10.392, 0.934, 14.571], [8.99, 1.863, 12.046], [2.14, 2.533, 18.694], [5.523, 5.258, 14.64], [7.996, 10.934, 14.008], [5.221, 10.649, 16.088], [6.914, 7.155, 14.351], [4.097, 1.338, 18.445], [9.254, 2.528, 18.705], [9.546, 3.739, 16.67], [7.612, 10.271, 20.569], [9.309, 8.496, 16.744], [2.458, 7.78, 18.812], [6.84, 11.17, 15.314], [9.959, 7.979, 10.025], [5.666, 7.762, 18.87], [9.374, 3.271, 14.279], [9.279, 7.363, 14.647]]}, "notes_on_the_results": {"known_limit": "Where our DFT code holds a lanthanide's 4f shell in the core, it uses pslibrary's PAW files with an added f projector. That projector was set by agreement with VASP, so a repeat in VASP isn't wholly independent. "}, "run_times": ["melt and quench of 2 cells with the learned potential PET-MAD, 64 runs (167 atoms): 3,159 to 6,174 s each on 4 vCPUs (AMD EPYC).", "r²SCAN relaxation in our DFT code, 128 runs (167 atoms): 173 to 892 s each on 16 vCPUs (AMD EPYC, Intel Xeon).", "HSE06 single point in our DFT code, 4 runs (167 atoms): 528 to 905 s each on 16 vCPUs (AMD EPYC)."]}